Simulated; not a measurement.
{"formula": "RbZr2(PO4)3", "space_group": "R-3c", "property": "band gap", "method": {"name": "HSE06, without phonons or spin–orbit coupling, but for the values that name the coupling", "program": "dft"}, "notes": ["HSE06's band edges were sought on its k-mesh, at points where the ground state's bands lie at or near their edges, and where its own levels pointed to a narrower gap. So a place that symmetry doesn't fix is usually taken from those bands, and is only rough.", "Coordinates of k are in the reciprocal axes of the conventional cell."], "values": {"band_gap_eV": 6.33, "gap_type": "indirect, but nearly direct", "valence_top_at": "Γ", "conduction_bottom_at": "near k = (0, 0, 0.81)", "least_direct_gap_eV": 6.35, "least_direct_gap_at": "near k = (0, 0, 0.65)", "band_gap_with_spin_orbit_eV": 6.33}, "structure": {"cell": {"a": 8.707, "c": 24.529}, "sites": [["Rb", "6b", 0, 0, 0], ["Zr", "12c", 0, 0, 0.1511], ["P", "18e", 0.2848, 0, 0.25], ["O", "36f", 0.0262, 0.2017, 0.9004], ["O", "36f", 0.0548, 0.2143, 0.2009]], "relaxed_in": "r²SCAN", "starting_structure": "a calculated one from the Materials Cloud three-dimensional crystals database, as copied in the data set Massive Atomic Diversity"}, "ground_state": {"method": "r²SCAN", "program": "dft", "energy_above_hull_meV_per_atom": 0, "band_gap_eV": 5.13, "magnetic_order": "none"}, "notes_on_the_results": {"notes": ["At their nearest, the two edges' k-points lie 0.21 Å⁻¹ apart.", "Spin–orbit coupling doesn't change the gap in r²SCAN on this structure, and so is taken not to change HSE06's."], "on_the_method": {"known_error": "In our tests on 19 crystals other than halides to which it gave over 6 eV, HSE06 missed the measured gap, mostly an edge of absorption, by 0.65 eV on average, and was usually too narrow."}}, "run_times": {"this_property": ["HSE06 single point with band energies (36 atoms, 16 k-points, bands at 4 k-points): 42 s on 16 vCPUs (AMD EPYC).", "r²SCAN+SOC single point with band energies (36 atoms, 25 k-points, with a search for the band edges over many further k-points): 27 s on 16 vCPUs (AMD EPYC).", "Together these used 18 vCPU-minutes.", "Of these, the runs added for a study of the band edges with spin–orbit coupling (methods run: r²SCAN+SOC) used 7.2 vCPU-minutes.", "A calculation may also rest on runs that weren't added for it."]}}